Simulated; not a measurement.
{"formula": "C4H12F10N2Th2", "space_group": "P2_1/c", "property": "spin–orbit splittings at the band edges", "method": {"name": "r²SCAN with spin–orbit coupling", "program": "dft", "known_error": "In our tests on 11 semiconductors with no atom heavier than tellurium, r²SCAN's split-off energies were typically 5% under the measured ones (in Carrier and Wei, arXiv:cond-mat/0403409), while its gaps are usually too narrow, and its spin splittings have had only one test against measurement (Sakano et al., arXiv:1205.3005)."}, "notes": ["The bands, and so the gap, were made self-consistent with spin–orbit coupling, with no atom moved.", "The crystal has an inversion, which with time reversal keeps every level twofold, so no band's spins are split.", "Coordinates of k are in the reciprocal axes of the conventional cell.", "The remaining notes are on the crystal's structure and ground state.", "The gap in r²SCAN+rVV10 is typically 20 to 30% too narrow, by our tests.", "With spin–orbit coupling a gap in r²SCAN+rVV10 is usually too narrow, so it needn't be nearer the real one than the gap without."], "caution": "The crystal's structure or ground state is in some doubt; see the notes after the results.", "structure": {"cell": {"a": 8.835, "b": 7.208, "c": 8.928, "beta": 104.89}, "sites": [["N", "4e", 0.0822, 0.1627, 0.071], ["H", "4e", 0.0061, 0.7389, 0.9657], ["H", "4e", -0.0023, 0.0869, 0.2639], ["H", "4e", 0.1295, 0.5727, 0.7124], ["H", "4e", 0.149, 0.1921, 0.864], ["H", "4e", 0.184, 0.2274, 0.133], ["H", "4e", 0.2117, 0.513, 0.4636], ["Th", "4e", 0.4289, 0.6466, 0.1544], ["C", "4e", 0.0303, 0.0188, 0.1677], ["C", "4e", 0.1126, 0.0801, 0.9281], ["F", "4e", 0.1631, 0.6443, 0.0816], ["F", "4e", 0.3492, 0.1539, 0.7377], ["F", "4e", 0.3624, 0.0777, 0.4555], ["F", "4e", 0.3753, 0.5342, 0.676], ["F", "4e", 0.388, 0.7038, 0.4031]], "relaxed_in": "r²SCAN+rVV10", "starting_structure": "a measured one from the Crystallography Open Database"}, "values": {"r²SCAN_gap_without_the_coupling_eV": 7.28, "r²SCAN_gap_with_the_coupling_eV": 7.18, "valence_top_at": "near k = (0, 0.33, 0)", "conduction_bottom_at": "near k = (0.04, 0, −0.21)", "valence_spin_splitting_meV": 0, "valence_spin_splitting_coefficient_α_eV_Å": 0, "conduction_spin_splitting_meV": 0, "conduction_spin_splitting_coefficient_α_eV_Å": 0}, "ground_state": {"method": "r²SCAN+rVV10", "program": "dft", "energy_above_hull_meV_per_atom": 47, "magnetic_order": "none"}, "notes_on_the_results": {"notes": ["Without the coupling, neither edge is a threefold level that lies clear of the other bands, so no split-off energy is given.", "The remaining notes are on the crystal's structure and ground state.", "The ground state's band edges weren't searched for again with spin–orbit coupling, so its gap with that may be too wide."]}, "run_times": {"this_property": ["r²SCAN single point, 2 runs (60 atoms): 9 s (24 k-points) and 18 s (80 k-points) on 16 vCPUs (AMD EPYC).", "r²SCAN single point with band energies, 2 runs (60 atoms, 24 k-points): 14 s (bands at 13 k-points) and 29 s (bands at 69 k-points) on 16 vCPUs (AMD EPYC).", "r²SCAN+SOC single point with band energies (60 atoms, 24 k-points, with a search for the band edges over many further k-points): 35 s on 16 vCPUs (AMD EPYC).", "Together these used 28 vCPU-minutes."]}}